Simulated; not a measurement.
{"formula": "Ca5Ga6O14", "space_group": "Cmc2_1", "property": "band gap", "method": {"name": "HSE06, without phonons or spin–orbit coupling, but for the values that name the coupling", "program": "dft"}, "structure": {"cell": {"a": 11.491, "b": 11.268, "c": 10.472}, "sites": [["Ca", "4a", 0, 0.0269, 0], ["Ca", "8b", 0.1427, 0.3161, 0.0453], ["Ca", "8b", 0.1586, 0.3998, 0.4974], ["Ga", "4a", 0, 0.1996, 0.3049], ["Ga", "4a", 0, 0.4997, 0.2799], ["Ga", "8b", 0.1437, 0.1453, 0.7371], ["Ga", "8b", 0.244, 0.097, 0.2688], ["O", "4a", 0, 0.1129, 0.6724], ["O", "4a", 0, 0.2005, 0.1314], ["O", "4a", 0, 0.3534, 0.3672], ["O", "4a", 0, 0.4883, 0.1082], ["O", "8b", 0.1253, 0.1245, 0.3795], ["O", "8b", 0.1263, 0.4342, 0.8665], ["O", "8b", 0.1608, 0.1494, 0.9097], ["O", "8b", 0.2138, 0.2781, 0.6626], ["O", "8b", 0.2345, 0.028, 0.654]], "relaxed_in": "r²SCAN", "starting_structure": "a calculated one from the Materials Project"}, "values": {"band_gap_eV": 4.91, "gap_type": "direct", "valence_top_at": "Γ", "conduction_bottom_at": "Γ", "least_direct_gap_eV": 4.91, "band_gap_with_spin_orbit_eV": 4.91}, "ground_state": {"method": "r²SCAN", "program": "dft", "energy_above_hull_meV_per_atom": 2, "band_gap_eV": 3.83, "magnetic_order": "none"}, "notes_on_the_results": {"notes": ["Spin–orbit coupling doesn't change the gap in r²SCAN on this structure, and so is taken not to change HSE06's."], "on_the_method": {"known_error": "In our tests on crystals other than halides to which it gave 4 to 6 eV, HSE06 missed 14 measured band gaps by 0.4 eV on average, nearly always too narrow, and 28 edges of absorption by as much, either way."}}, "run_times": {"this_property": ["HSE06 single point with band energies (50 atoms, 8 k-points, bands at 1 k-point): 3.5 min on 16 vCPUs (AMD EPYC).", "r²SCAN+SOC single point with band energies (50 atoms, 16 k-points, with a search for the band edges): 62 min on 16 vCPUs (AMD EPYC).", "Together these used 17 vCPU-hours.", "Of these, the runs added for a study of the band edges with spin–orbit coupling used 17 vCPU-hours."]}}